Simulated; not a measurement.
{"formula": "YMnO3", "space_group": "Pnma", "property": "band gap", "method": {"name": "HSE06, without phonons or spin–orbit coupling", "program": "dft", "known_error": "In our tests on 44 magnetic insulators of 3d metals, HSE06 missed the measured gap, mostly an edge of absorption, by 0.7 eV on average, and was usually too wide."}, "notes": ["HSE06's band edges were sought on its k-mesh, at points where the ground state's bands lie at or near their edges, and where its own levels pointed to a narrower gap. So a place that symmetry doesn't fix is usually taken from those bands, and is only rough.", "HSE06 can hold up moments and open a false gap in a compound that is really a metal, as many with one d electron or a mixed valence are.", "Coordinates of k are in the reciprocal axes of the conventional cell.", "The remaining notes are on the crystal's structure and ground state.", "A real form can lie above another if it is made at high pressure or temperature. DFT can also misrank two forms, as r²SCAN puts rutile above anatase, and hcp Co above bcc.", "r²SCAN+U can choose the wrong magnetic order, or give one to a crystal that really has none."], "values": {"band_gap_eV": 1.92, "gap_type": "direct", "valence_top_at": "near k = (0, 0, 0.19)", "conduction_bottom_at": "near k = (0, 0, 0.19)", "least_direct_gap_eV": 1.92, "sizes_of_the_largest_moments_within_atomic_spheres_μB": {"Mn": 3.33}}, "measured": ["Measured on YMnO3 (P63cm): optical gap 1.35 eV (powder, absorption edge).", "Measured on YMnO3 (hexagonal, P63cm): optical gap 1.28 eV (single crystal, 298 K, absorption edge).", "Measured: ordered moment 3.1 μB (orthorhombic, for Mn, helical magnetic structure, neutron diffraction).", "Measured: ordered moment 3.89 μB (for Mn, 1.7 K, neutron powder diffraction)."], "structure": {"cell": {"a": 5.834, "b": 7.388, "c": 5.278}, "sites": [["Y", "4c", 0.0831, 0.25, 0.4821], ["Mn", "4a", 0, 0, 0], ["O", "4c", 0.4603, 0.25, 0.6146], ["O", "8d", 0.1731, 0.5545, 0.7018]], "relaxed_in": "r²SCAN+U (U = 1.7 eV on Mn)", "starting_structure": "a calculated one from the Materials Project"}, "ground_state": {"method": "r²SCAN+U", "program": "dft", "energy_above_hull_meV_per_atom": 7, "band_gap_eV": 0.54, "magnetic_order": "ferromagnetic"}, "notes_on_the_results": {"notes": ["Both edges belong to the majority spin.", "The remaining notes are on the crystal's structure and ground state.", "The crystal lies 7 meV per atom above another structure of this formula, a measured one (COD 2011820) in space group P6_3cm."]}, "run_times": {"this_property": ["HSE06 single point with band energies (20 atoms, 36 k-points, bands at 3 k-points, spin-polarised): 3.8 min on 16 vCPUs (AMD EPYC)."]}}